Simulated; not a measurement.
{"formula": "La2MgO2Se2", "space_group": "P-4m2", "property": "band gap", "method": {"name": "HSE06, without phonons or spin–orbit coupling, but for the values that name the coupling", "program": "dft", "known_error": "In our tests on 150 semiconductors to which it gave 1 to 4 eV, HSE06 missed the measured gap by 0.3 eV on average, and was up to about 1 eV too narrow in ionic ones."}, "notes": ["In our tests on 16 gaps under 4 eV, HSE06 with the coupling was 0.2 eV narrower than measured on average, and it can be 1 eV narrower in an ionic crystal."], "values": {"band_gap_eV": 3.65, "gap_type": "direct", "valence_top_at": "Γ", "conduction_bottom_at": "Γ", "least_direct_gap_eV": 3.65, "band_gap_with_spin_orbit_eV": 3.56}, "structure": {"cell": {"a": 4.05, "c": 9.329}, "sites": [["La", "2g", 0, 0.5, 0.3676], ["Mg", "1a", 0, 0, 0], ["O", "1c", 0.5, 0.5, 0.5], ["O", "1d", 0, 0, 0.5], ["Se", "2g", 0, 0.5, 0.825]], "relaxed_in": "r²SCAN", "starting_structure": "a calculated one, made by putting other elements into a structure from the Materials Project or the Crystallography Open Database and relaxing it with the learned potential PET-OMat"}, "ground_state": {"method": "r²SCAN", "program": "dft", "energy_above_hull_meV_per_atom": 53, "band_gap_eV": 3.18, "magnetic_order": "none"}, "notes_on_the_results": {"notes": ["The gap with spin–orbit coupling is HSE06's, less the 0.09 eV that the coupling takes from the gap in r²SCAN on this structure."]}, "run_times": {"this_property": ["HSE06 single point with band energies (7 atoms, 36 k-points, bands at 4 k-points): 43 s on 16 vCPUs (AMD EPYC).", "r²SCAN+SOC single point with band energies (7 atoms, 64 k-points, with a search for the band edges): 1.8 min on 16 vCPUs (AMD EPYC).", "Together these used 39 vCPU-minutes.", "Of these, the runs added for a study of the band edges with spin–orbit coupling used 28 vCPU-minutes."]}}